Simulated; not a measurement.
{"formula": "Sr2RhO4", "space_group": "I4_1/acd", "property": "relaxed structure and formation energy", "method": {"name": "r²SCAN", "program": "dft", "known_error": "On oxides and halides in our tests, it missed measured formation enthalpies by 0.07 eV per atom and volumes by 1% on average. Its competing phases and elements may have used any of our builds. Put on one zero, their energies agreed within 0.13 meV per atom in nine of ten, but about one magnetic run in fifty ended in another state."}, "notes": ["A learned potential took the relaxation's first steps, and DFT finished it. No distortion of lower symmetry was looked for, except any that an order of spins or orbitals brings, so the crystal may be unstable against one.", "The hull is built from a list of measured and predicted phases of these elements, in the same method. Most of those were relaxed by a learned potential and then loosely by DFT, which in a few left the potential's cell as it was.", "In our tests the cohesive energies of 22 transition metals missed by 0.4 eV per atom on average, and a compound carries its elements' errors in proportion.", "The states at the Fermi level are averaged over about 0.1 eV.", "A label such as O1 counts that element's sites, in the structure's order.", "The formation energy is relative to fcc Sr (ferromagnetic in r²SCAN, unlike the real metal; the moments lower that metal by about 8 meV per Sr atom), fcc Rh and O₂ molecules.", "Without a U, r²SCAN can turn an insulating oxide or halide with moments into a metal.", "The calculation leaves out spin–orbit coupling, which is strong on Rh, and can change or remove the moments, and with them the order and any gap.", "r²SCAN can give a metal moments that are too large, or that the real one lacks, and can choose the wrong order."], "caution": "Some of these results are doubtful; see the notes after them.", "values": {"formation_energy_eV_per_atom": -2.216, "energy_above_hull_meV_per_atom": 0, "cohesive_energy_eV_per_atom": 5.13, "band_gap_eV": 0.0, "states_at_fermi_level_per_eV_per_atom": 0.37, "unenhanced_sommerfeld_coefficient_mJ_per_K2_per_mol_of_atoms": 0.88, "density_g_per_cm3": 5.93, "volume_Å3_per_atom": 13.69, "magnetic_order": "ferromagnetic", "kind_of_order_is_decided_in_this_method": false, "net_moment_μB_per_formula_unit": 1.0, "dimensions_of_bonding": 3, "is_polar": false, "nearest_neighbours_Å": {"Rh–O": 1.96, "Sr–O": 2.46}, "neighbours": {"Sr": "7 O (2 at 2.46, 1 at 2.48 and 4 at 2.73 Å) [2 more O at 3.00 Å]", "Rh": "6 O (4 at 1.96 and 2 at 2.06 Å) [RhO₆ octahedron]", "O1": "1 Rh at 2.06 Å and 5 Sr (1 at 2.48 and 4 at 2.73 Å)", "O2": "2 Rh at 1.96 Å (158° apart) and 2 Sr at 2.46 Å"}, "shortest_distances_of_other_pairs_Å": {"Sr–Rh": 3.33, "Sr–Sr": 3.78, "Rh–Rh": 3.85}, "lowest_mixture_of_other_formulas": [{"formula": "Sr3Rh2O7", "space_group": "Ccce", "share_of_atoms": 0.686, "formation_energy_eV_per_atom": -2.055, "structure_is_from": "the Materials Project"}, {"formula": "Sr4RhO6", "space_group": "R-3c", "share_of_atoms": 0.314, "formation_energy_eV_per_atom": -2.512, "structure_is_from": "the Materials Project"}], "energy_above_that_mixture_meV_per_atom": -17}, "measured": ["Measurements find no magnetic order, at a low temperature (quoted by Liu et al., arXiv:0804.0762, 2008).", "The measured Debye temperature is about 440 K, from the low-temperature heat capacity, on a single crystal (Perry et al., New Journal of Physics, 2006).", "The measured Sommerfeld coefficient is 17.7 mJ/K² per mole of formula units, from 1.5 to 7 K, from the heat capacity, on a single crystal (Perry et al., New Journal of Physics, 2006).", "Measured: Sommerfeld coefficient 2.53 mJ/(K² mol of atoms) (from 1.5 to 7 K, from the heat capacity, on a single crystal)."], "structure": {"origin_choice": 2, "cell": {"a": 5.448, "c": 25.834}, "sites": [["Sr", "16d", 0, 0.25, 0.0508], ["Rh", "8a", 0, 0.25, 0.375], ["O", "16d", 0, 0.25, 0.2953], ["O", "16f", 0.2004, 0.4504, 0.125]], "relaxed_in": "r²SCAN", "before_relaxation": {"source": "a calculated one from the Materials Project", "space_group": "I4_1/acd", "origin_choice": 2, "cell": {"a": 5.452, "c": 25.893}, "sites": [["Sr", "16d", 0, 0.25, 0.0507], ["Rh", "8a", 0, 0.25, 0.375], ["O", "16d", 0, 0.25, 0.2953], ["O", "16f", 0.2001, 0.4501, 0.125]]}}, "notes_on_the_results": {"notes": ["Through its 7 O, Sr shares edges with 9 Sr and 4 Rh, and corners with 4 Sr and 1 Rh. Through its 6 O, Rh shares edges with 8 Sr, and corners with 2 Sr and 4 Rh (Rh–O–Rh 158°).", "Another structure of this formula, one from the Materials Project in space group I4/mmm, lies 11 meV per atom above the crystal.", "The relaxed crystal is itself among the listed phases, one from the Materials Project, and the Materials Project or the COD lists a sample in its space group.", "The magnetic order is undecided, since the lowest states are too close to rank with confidence.", "The Rh ions lie on a symmetry axis and, by a rough count from the net moment, may have their d level partly filled. Uniform strains that split it led to no clearly lower state, but no run started from a Jahn–Teller distortion that alternates from ion to ion. So r²SCAN could have missed a gap that needs such a distortion, or an order of the orbitals or charges."]}, "run_times": {"relaxation_and_ground_state": ["r²SCAN single point, 2 runs (28 atoms): 14 s (72 k-points, light settings) and 17 s (25 k-points, spin-polarised) on 4 vCPUs (AMD EPYC).", "r²SCAN single point, 13 runs (spin-polarised): from 9 s (28 atoms, 64 k-points, light settings) to 87 s (56 atoms, 128 k-points) on 16 vCPUs, summing to 5.6 min.", "r²SCAN relaxation (28 atoms, 100 k-points, spin-polarised, 5 steps): 21 s on 16 vCPUs (AMD EPYC).", "r²SCAN single point, 4 runs (28 atoms, spin-polarised, light settings): from 34 s (72 k-points) to 1.9 min (64 k-points) on 16 vCPUs (AMD EPYC), summing to 3.9 min.", "r²SCAN single point with band energies, 2 runs (28 atoms, 256 k-points, spin-polarised): 24 s (bands at 3 k-points) and 40 s (bands at 65 k-points) on 16 vCPUs (AMD EPYC).", "Together these used 3.0 vCPU-hours."]}}